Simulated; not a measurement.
{"material": "amorphous Ga₅₉Sn₃₃In₈ oxide", "family": "amorphous oxide semiconductors", "design": {"base": "Ga", "second": "In", "second_percent": 8, "third": "Sn", "third_percent": 33, "fourth": null, "fourth_percent": 0}, "nominal_atomic_percent": {"Ga": 22.14, "In": 3.0, "O": 62.48, "Sn": 12.38}, "method": "One cell of this glass, which learned potentials quenched from the melt and DFT then relaxed. One cell's values scatter about the glass's. Springs kept the hot anions from pairing. So fast a quench leaves more disorder than a real glass has, and the composition may really crystallise or unmix. VASP then calculated the cells in r²SCAN+rVV10 at one k-point, without spin. A cell counts as relaxed if no force is over 0.15 eV/Å. A learned potential proposes how the ions follow a strain or a field, and directions in which it slides are pinned. That can leave one cell's modulus a fifth too high. The moduli are Voigt's averages, an upper bound. Neighbours are counted within 1.32 times the cation's usual distance to its three nearest anions, and their means are over the cations. The mean bond length averages each kind of bond's median. The formation energy is from the elements' crystals and molecules, whose runs had their own cutoff and k-meshes, with no correction. The electrons' responses are plain r²SCAN's. ε∞ is from our DFT code, by perturbation theory on a 3×3×3 mesh, with the cells as VASP had relaxed them. The ions' part of κ is VASP's, with Born charges from a finite field at one k-point. The spectrum is VASP's, of independent electrons on a 3×3×3 mesh, with the empty bands raised by HSE06's shift. Tauc's line is fitted where α is 30,000 to 200,000 per cm, and no gap is given where it ends well below the cells' lowest transitions. The index is at 633 nm, from our DFT code's ε∞, with that spectrum's dispersion.", "check_against_measurements": {"summary": "Against measurements on dense films and bulk glasses of oxides and oxynitrides, this method's mean error, and its root-mean-square error in a change, were: density 1% low and 5% (45 cases); Young's modulus 18% low and 21% (29 cases); index 1% high and 3% (34 cases); dielectric constant κ 3% low and 37% (76 cases); Tauc gap 13% low and 23% (31 cases, and 1 with no value). Over amorphous materials of all sorts, they were 1% high and 2% for 50 bond lengths, and 1% high and 13% for 53 coordination numbers. No formation energy or thermal conductivity was compared. Those cases had ε∞ from VASP's finite field at one k-point, so the index and κ with our DFT code's ε∞ haven't been compared with measurements.", "properties": {"density": {"bar": "met", "least_change_taken_as_resolved": "12%"}, "Young's modulus": {"bar": "missed, with an error in a change of 21% (23% among films), against a bar of 11% and 64% for predicting no change", "least_change_taken_as_resolved": "26%"}, "refractive index": {"bar": "missed, with an error in a change of 4.1% among films, against a bar of 3.5% and 19% for predicting no change", "least_change_taken_as_resolved": "7%"}, "dielectric constant κ": {"bar": "missed, with an error in a change of 37% (45% among films), against a bar of 15% and 90% for predicting no change", "least_change_taken_as_resolved": "57%"}, "mean bond length": {"bar": "missed, with an error in a change of 2.7% among films, against a bar of 2% and 22% for predicting no change", "least_change_taken_as_resolved": "4%"}, "mean coordination number": {"bar": "missed, with an error in a change of 13% (15% among films), against a bar of 10% and 69% for predicting no change", "least_change_taken_as_resolved": "17%"}}}, "atoms_in_the_cell": {"Ga": 23, "In": 3, "O": 65, "Sn": 13}, "density_g_per_cm3": 6.082, "youngs_modulus_gpa": 137.294, "mean_coordination": 5.385, "mean_bond_length_angstrom": 2.003, "formation_energy_ev_per_atom": -1.886, "static_dielectric_constant": 14.463, "refractive_index": 2.057, "bulk_modulus_gpa": 124.233, "shear_modulus_gpa": 52.171, "electronic_dielectric_constant": 4.062, "hse06_gap_between_levels_at_gamma_ev": 2.808, "failures": [], "structure_from_the_learned_potential": {"cubic_cell_side_angstrom": 10.75, "positions_angstrom": {"Ga": [[6.312, 3.623, 5.0], [3.66, 4.183, 10.55], [0.243, 7.995, 1.38], [0.726, 4.442, 0.956], [9.92, 8.381, 9.163], [4.137, 1.077, 4.356], [7.372, 0.323, 1.142], [0.0, 5.287, 3.509], [1.453, 2.442, 9.626], [1.585, 6.227, 9.524], [6.633, 0.39, 8.823], [0.581, 9.431, 5.81], [10.713, 0.758, 0.869], [6.283, 3.667, 8.123], [4.245, 0.953, 0.171], [5.5, 6.674, 5.655], [9.19, 3.864, 5.747], [2.541, 6.322, 3.253], [1.695, 9.932, 9.249], [5.935, 2.944, 2.112], [5.004, 6.389, 8.945], [3.876, 1.205, 7.687], [6.597, 8.387, 0.316]], "In": [[8.441, 5.851, 7.89], [8.976, 6.082, 0.652], [2.215, 10.069, 2.69]], "O": [[3.192, 10.164, 8.272], [9.776, 4.608, 1.959], [7.789, 3.016, 1.248], [10.195, 2.344, 6.16], [6.72, 7.055, 3.621], [1.249, 6.208, 4.605], [8.059, 2.833, 4.591], [9.1, 5.351, 4.464], [7.001, 6.588, 0.786], [3.124, 2.419, 0.112], [2.223, 5.576, 7.605], [2.493, 2.425, 8.028], [6.602, 5.475, 8.75], [2.181, 7.872, 2.135], [3.392, 10.153, 0.746], [4.424, 4.428, 8.825], [3.4, 6.196, 10.367], [4.245, 6.089, 3.643], [0.522, 9.829, 1.417], [7.357, 7.144, 6.138], [7.517, 4.073, 6.684], [0.053, 9.786, 8.327], [5.999, 9.832, 7.366], [10.064, 7.88, 5.865], [7.231, 2.359, 9.094], [5.155, 8.02, 9.895], [3.957, 0.308, 6.024], [0.399, 9.633, 3.978], [7.902, 0.84, 2.909], [0.482, 6.288, 0.419], [10.695, 3.456, 4.043], [4.579, 7.192, 7.31], [9.463, 8.155, 0.158], [1.089, 0.449, 6.322], [5.116, 4.898, 5.882], [1.712, 4.324, 10.064], [1.874, 8.269, 10.008], [5.713, 1.322, 1.241], [0.072, 2.71, 0.554], [1.244, 0.663, 10.193], [7.165, 9.309, 1.895], [2.022, 8.356, 6.332], [5.308, 2.382, 3.921], [2.619, 3.332, 5.372], [1.663, 4.909, 2.453], [4.948, 4.32, 1.152], [8.974, 0.837, 0.206], [7.803, 9.202, 4.492], [4.94, 1.042, 9.208], [6.585, 4.387, 3.194], [9.077, 4.759, 9.782], [4.979, 7.872, 1.774], [4.941, 8.375, 5.099], [8.271, 0.079, 7.988], [9.884, 7.189, 2.734], [2.368, 1.17, 3.692], [5.067, 2.646, 7.009], [0.193, 6.964, 8.491], [4.379, 10.289, 3.309], [8.342, 7.981, 8.348], [10.396, 1.242, 2.804], [9.418, 10.391, 5.881], [10.098, 5.114, 6.854], [6.822, 10.105, 10.343], [10.357, 2.279, 8.833]], "Sn": [[0.791, 6.542, 6.546], [3.519, 8.149, 0.406], [1.133, 2.109, 5.014], [10.084, 0.851, 7.476], [5.859, 8.951, 3.38], [8.618, 7.236, 4.413], [7.809, 9.167, 6.78], [8.885, 2.789, 10.192], [3.45, 4.045, 7.004], [4.019, 9.098, 6.776], [9.022, 2.826, 2.842], [9.321, 10.541, 3.828], [5.689, 5.912, 2.255]]}}, "structure_relaxed_by_dft": {"cubic_cell_side_angstrom": 10.735, "positions_angstrom": {"Ga": [[6.304, 3.582, 5.031], [3.656, 4.181, 10.541], [0.227, 7.973, 1.396], [0.739, 4.437, 0.961], [9.873, 8.389, 9.158], [4.123, 1.069, 4.326], [7.348, 0.327, 1.136], [0.015, 5.279, 3.513], [1.443, 2.45, 9.605], [1.588, 6.236, 9.509], [6.617, 0.415, 8.792], [0.576, 9.426, 5.801], [10.703, 0.762, 0.856], [6.263, 3.666, 8.122], [4.221, 0.953, 0.166], [5.481, 6.653, 5.619], [9.18, 3.864, 5.753], [2.56, 6.33, 3.274], [1.695, 9.902, 9.228], [5.929, 2.941, 2.123], [4.997, 6.384, 8.937], [3.863, 1.197, 7.656], [6.689, 8.368, 0.253]], "In": [[8.426, 5.86, 7.886], [8.953, 6.051, 0.657], [2.208, 10.043, 2.669]], "O": [[3.198, 10.143, 8.256], [9.767, 4.596, 1.958], [7.779, 3.015, 1.247], [10.21, 2.367, 6.173], [6.717, 7.042, 3.622], [1.255, 6.208, 4.619], [8.061, 2.789, 4.61], [9.086, 5.33, 4.46], [6.987, 6.562, 0.79], [3.101, 2.424, 0.131], [2.226, 5.583, 7.603], [2.488, 2.433, 8.004], [6.602, 5.475, 8.757], [2.177, 7.859, 2.136], [3.378, 10.128, 0.733], [4.426, 4.405, 8.81], [3.426, 6.184, 10.36], [4.259, 6.046, 3.702], [0.514, 9.804, 1.39], [7.343, 7.122, 6.136], [7.504, 4.067, 6.683], [0.047, 9.772, 8.298], [5.976, 9.828, 7.344], [10.029, 7.876, 5.873], [7.216, 2.358, 9.088], [5.177, 8.015, 9.895], [3.939, 0.295, 5.992], [0.404, 9.605, 3.955], [7.872, 0.828, 2.91], [0.468, 6.293, 0.424], [10.702, 3.445, 4.028], [4.573, 7.186, 7.297], [9.39, 8.146, 0.171], [1.105, 0.46, 6.317], [5.108, 4.877, 5.901], [1.711, 4.339, 10.041], [1.905, 8.232, 9.977], [5.695, 1.319, 1.236], [0.086, 2.707, 0.545], [1.248, 0.658, 10.165], [7.157, 9.281, 1.879], [2.013, 8.346, 6.339], [5.303, 2.372, 3.915], [2.626, 3.338, 5.351], [1.689, 4.921, 2.449], [4.941, 4.315, 1.17], [8.957, 0.835, 0.202], [7.771, 9.199, 4.497], [4.921, 1.065, 9.191], [6.605, 4.38, 3.216], [9.072, 4.749, 9.76], [4.936, 7.82, 1.825], [4.924, 8.371, 5.077], [8.254, 0.097, 7.943], [9.862, 7.177, 2.751], [2.35, 1.168, 3.663], [5.077, 2.623, 6.976], [0.167, 6.971, 8.489], [4.367, 10.271, 3.277], [8.279, 7.996, 8.355], [10.372, 1.238, 2.787], [9.419, 10.398, 5.842], [10.087, 5.124, 6.853], [6.827, 10.104, 10.303], [10.337, 2.277, 8.821]], "Sn": [[0.79, 6.551, 6.554], [3.543, 8.131, 0.413], [1.144, 2.109, 5.005], [10.072, 0.857, 7.455], [5.846, 8.935, 3.358], [8.602, 7.218, 4.417], [7.78, 9.162, 6.756], [8.869, 2.789, 10.18], [3.449, 4.045, 6.988], [4.016, 9.081, 6.76], [9.006, 2.826, 2.853], [9.308, 10.513, 3.8], [5.685, 5.893, 2.271]]}}, "run_times": ["r²SCAN response to a field in our DFT code, 4 runs (96 to 104 atoms): 27 to 31 s each on one H100."]}